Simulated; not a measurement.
{"formula": "TlBaPSe4", "space_group": "P2_1/m", "property": "band gap", "method": {"name": "HSE06, without phonons or spin–orbit coupling, but for the values that name the coupling", "program": "dft", "known_error": "In our tests on 150 semiconductors to which it gave 1 to 4 eV, HSE06 missed the measured gap by 0.3 eV on average, and was up to about 1 eV too narrow in ionic ones."}, "notes": ["The change that spin–orbit coupling makes to the gap is from HSE06 made self-consistent with it.", "In our tests on 16 gaps under 4 eV, HSE06 with the coupling was 0.2 eV narrower than measured on average, and it can be 1 eV narrower in an ionic crystal.", "Coordinates of k are in the reciprocal axes of the conventional cell."], "structure": {"cell": {"a": 6.859, "b": 6.985, "c": 9.107, "beta": 108.26}, "sites": [["Tl", "2e", 0.2055, 0.25, 0.414], ["Ba", "2e", 0.281, 0.25, 0.9627], ["P", "2e", 0.6825, 0.25, 0.7749], ["Se", "2e", 0.8293, 0.25, 0.0322], ["Se", "2e", 0.9007, 0.25, 0.6447], ["Se", "4f", 0.4779, 0.5015, 0.7172]], "relaxed_in": "r²SCAN+rVV10", "starting_structure": "a calculated one from the Alexandria database"}, "values": {"band_gap_eV": 1.99, "gap_type": "indirect, but nearly direct", "valence_top_at": "zone-boundary point k = (0.5, 0, 0)", "conduction_bottom_at": "zone-boundary point k = (0.5, 0, −0.5)", "least_direct_gap_eV": 2.02, "least_direct_gap_at": "zone-boundary point k = (0.5, 0, −0.5)", "band_gap_with_spin_orbit_eV": 1.93, "least_direct_gap_with_spin_orbit_eV": 1.96}, "ground_state": {"method": "r²SCAN+rVV10", "program": "dft", "energy_above_hull_meV_per_atom": 9, "band_gap_eV": 1.47, "band_gap_with_spin_orbit_eV": 1.42, "magnetic_order": "none"}, "run_times": {"this_property": ["HSE06 single point with band energies, 2 runs (14 atoms): 22 s (12 k-points, bands at 2 k-points) and 44 s (36 k-points, bands at 7 k-points) on 16 vCPUs (Intel Xeon).", "HSE06+SOC single point with band energies (14 atoms, 12 k-points, bands at 2 k-points): 1.8 min on 32 vCPUs (Intel Xeon).", "Together these used 74 vCPU-minutes."]}}